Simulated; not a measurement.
{"formula": "Ca3Au7Si4", "space_group": "Imm2", "property": "Mössbauer parameters", "of": {"nucleus": "197Au"}, "method": {"name": "r²SCAN", "program": "dft", "known_error": "Those of linear gold(I) were 11 to 38% too small, and those of square-planar gold(III) up to 1.9 mm/s off, most of all where the measured one is near zero."}, "notes": ["Spin–orbit coupling is left out, which can move the gradients at and beside Au. In our tests it moved some heavy elements' by next to nothing, and Bi's in Bi₂Se₃ by over half.", "Where the asymmetry is near 1, the signs and Vzz's axis say little.", "The line was fitted to shifts from −1.47 to +2.45 mm/s, so one outside that range may be further off."], "caution": "Some of these results are doubtful; see the notes after them.", "structure": {"cell": {"a": 4.311, "b": 13.001, "c": 9.5}, "sites": [["Ca", "2a", 0, 0, 0], ["Ca", "4d", 0, 0.3135, 0.0044], ["Au", "2a", 0, 0, 0.4975], ["Au", "2b", 0, 0.5, 0.2118], ["Au", "2b", 0, 0.5, 0.7992], ["Au", "4d", 0, 0.1379, 0.7481], ["Au", "4d", 0, 0.3399, 0.6085], ["Si", "4d", 0, 0.1313, 0.2735], ["Si", "4d", 0, 0.3125, 0.3531]], "relaxed_in": "r²SCAN", "starting_structure": "a guess, made by putting other elements into another crystal's structure, and relaxing or resizing it with learned potentials"}, "values": {"sites": {"Au1": {"isomer_shift_mm_per_s": null, "quadrupole_splitting_mm_per_s": 0.99, "Vzz_1e21_V_per_m2": 8.32, "asymmetry": 0.9, "Vzz_axis": "along b"}, "Au2": {"isomer_shift_mm_per_s": null, "quadrupole_splitting_mm_per_s": 2.03, "Vzz_1e21_V_per_m2": 18.3, "asymmetry": 0.52, "Vzz_axis": "along c"}, "Au3": {"isomer_shift_mm_per_s": null, "quadrupole_splitting_mm_per_s": 0.23, "Vzz_1e21_V_per_m2": 1.98, "asymmetry": 0.73, "Vzz_axis": "along c"}, "Au4": {"isomer_shift_mm_per_s": null, "quadrupole_splitting_mm_per_s": 3.51, "Vzz_1e21_V_per_m2": 31.3, "asymmetry": 0.59, "Vzz_axis": "at 81° to its shortest bond (to Si)"}, "Au5": {"isomer_shift_mm_per_s": null, "quadrupole_splitting_mm_per_s": 3.19, "Vzz_1e21_V_per_m2": 27.9, "asymmetry": 0.69, "Vzz_axis": "at 73° to its shortest bond (to Si)"}}}, "ground_state": {"method": "r²SCAN", "program": "dft", "energy_above_hull_meV_per_atom": 31, "magnetic_order": "none"}, "notes_on_the_results": {"notes": ["The parameters are for atoms at rest. Velocities are for the γ ray of 77.3 keV. The splitting has the sign of eQVzz, for the ground level's tabulated quadrupole moment Q of +547 mb (Stone, IAEA, INDC(NDS)-0833, 2021). A site's number counts its element's sites in the structure's order.", "At Au1 the isomer shift comes out as +1.66 mm/s.", "At Au2 the isomer shift comes out as +1.50 mm/s.", "At Au3 the isomer shift comes out as +1.44 mm/s.", "At Au3, a coarser mesh of k-points changes the quadrupole splitting by 0.02 mm/s.", "At Au4 the isomer shift comes out as +3.63 mm/s.", "At Au5 the isomer shift comes out as +4.06 mm/s.", "By Löwdin's projections in the DFT code, Au2's d orbitals hold 9.68 electrons, and dxy + dx²−y² − (dxz + dyz)/2 − dz² is −0.02, with z along the axis of Vzz; Au4's d orbitals hold 9.62 electrons, and dxy + dx²−y² − (dxz + dyz)/2 − dz² is −0.07, with z along the axis of Vzz; Au5's d orbitals hold 9.62 electrons, and dxy + dx²−y² − (dxz + dyz)/2 − dz² is −0.06, with z along the axis of Vzz. These counts move charge from anions to cations, so they compare only between sites with like neighbours, and to about 0.03 electron. A positive imbalance makes Vzz more positive, but uneven p orbitals, which aren't counted, often outweigh it.", "The isomer shift is against a source in Pt, from the density at the nucleus by a straight line that is fitted to the measured shifts of 12 sites. It misses those by nearly a fifth of their range, so the shift isn't given as a value."]}, "run_times": {"this_property": ["r²SCAN single point with electric field gradients (14 atoms, 675 k-points): 1.7 min on 4 vCPUs (Intel Xeon).", "r²SCAN single point with electric field gradients on a coarser k-mesh as a check (14 atoms, 324 k-points): 52 s on 4 vCPUs (Intel Xeon).", "r²SCAN single point (14 atoms, 324 k-points): 24 s on 16 vCPUs (AMD EPYC).", "Together these used 17 vCPU-minutes."]}}